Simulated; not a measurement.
{"formula": "Ba2Zn2Ga2Cr7Sn2O22", "space_group": "P-3m1", "property": "orbital make-up of the electronic states", "method": {"name": "r²SCAN+U (U = 1 eV on Cr), with Löwdin's projections of the states", "program": "our DFT code", "known_error": "In our tests on eleven compounds of Cr to Ni, VASP's U, which acts on other orbitals than our DFT code's, gave the d states 1 to 9 points more of the valence edge, in one made the lowest empty state another band's, and moved the d states' centre up by up to 0.4 eV and the anion's p down by up to 0.6 in the five where those were compared, while another choice of orbitals often changes a share by 10 to 60% of itself."}, "notes": ["Our DFT code projects the states on free atoms' orbitals, made orthogonal by Löwdin's method, and our own script averages over energy, so counts and shares are approximate.", "A shell's centre is the mean energy of the middle 80% of its filled states, over all its element's atoms, and its marks are the means around their 10% and 90% points. Its count includes its share of the bonds, so a formally empty shell has one too.", "What a shell has below the lowest energy that is counted, as in the 2s bands of N, O and F, is left out, so its count can be short.", "In our tests against measurement (in arXiv:1505.05245 and arXiv:2007.11150), r²SCAN put the d states of Zn and Cd 1.6 to 3.2 eV too high.", "The U lowers the filled states of the shell that it acts on and raises the empty ones, so these figures depend on its size.", "Densities of states are of both spins, and are converged to about 5%, except beside narrow peaks and in dips. Those at the Fermi level are averaged over about 0.1 eV, so beside a steep edge they take in its tail.", "The rest of the states lies in shells that aren't named, such as most elements' outer s, or in no orbital, as between the atoms. Most metals' empty p shells aren't projected on, so their neighbours' counts and shares take in part of that weight.", "The empty d shell of Ba is projected on for the shares, and not for the counts.", "The d shell of Ba is wide enough to take in part of the neighbours' states, so its weight at the Fermi level can be too high.", "These states are calculated without spin–orbit coupling, which would split Ba 5p and Sn 5p.", "The remaining notes are on the crystal's structure and ground state.", "r²SCAN+U can choose the wrong magnetic order, or give one to a crystal that really has none."], "caution": "The crystal's structure or ground state is in some doubt; see the notes after the results.", "values": {"filled_shells": {"Ba 5p": {"electrons_per_atom": 5.9, "centre_eV": -11.48, "lower_mark_eV": -11.7, "upper_mark_eV": -10.8}, "Zn 3d": {"electrons_per_atom": 9.9, "centre_eV": -5.46, "lower_mark_eV": -6.5, "upper_mark_eV": -3.2}, "Ga 4s": {"electrons_per_atom": 0.5, "centre_eV": -6.5, "lower_mark_eV": -7.8, "upper_mark_eV": -4.0}, "Ga 4p": {"electrons_per_atom": 0.8, "centre_eV": -4.38, "lower_mark_eV": -6.9, "upper_mark_eV": -2.7}, "Cr 3d": {"electrons_per_atom": 4.1, "centre_eV": -2.64, "lower_mark_eV": -5.9, "upper_mark_eV": -0.6}, "Sn 5s": {"electrons_per_atom": 0.6, "centre_eV": -7.43, "lower_mark_eV": -8.1, "upper_mark_eV": -4.8}, "Sn 5p": {"electrons_per_atom": 0.9, "centre_eV": -4.9, "lower_mark_eV": -6.4, "upper_mark_eV": -2.7}, "O 2p": {"electrons_per_atom": 5.1, "centre_eV": -3.66, "lower_mark_eV": -6.3, "upper_mark_eV": -1.6}}, "states_at_the_fermi_level_per_eV_per_atom": 0.23, "mean_states_per_eV_per_atom_in_ranges_from_the_fermi_level": {"−1.5 to 0 eV": 0.36, "−0.3 to 0 eV": 0.095, "0 to 0.3 eV": 0.09, "0 to 1.5 eV": 0.018}, "shares_at_the_fermi_level_percent": {"Cr 3d": 54, "O 2p": 40, "Ba 5d": 1, "the rest": 4}, "states_at_the_fermi_level_per_eV_per_atom_of_its_element": {"Ba 5d": 0.042, "Zn 3d": 0.017, "Ga 4s": 0.0, "Ga 4p": 0.004, "Cr 3d": 0.66, "Sn 5s": 0.002, "Sn 5p": 0.013, "O 2p": 0.16}}, "structure": {"cell": {"a": 5.881, "c": 14.231}, "sites": [["Ba", "2d", "1/3", "2/3", 0.4247], ["Zn", "2d", "1/3", "2/3", 0.9551], ["Ga", "2c", 0, 0, 0.3728], ["Cr", "1a", 0, 0, 0], ["Cr", "6i", 0.1685, 0.8315, 0.1688], ["Sn", "2d", "1/3", "2/3", 0.6826], ["O", "2c", 0, 0, 0.2396], ["O", "2d", "1/3", "2/3", 0.0952], ["O", "6i", 0.1509, 0.8491, 0.9121], ["O", "6i", 0.1733, 0.8267, 0.5931], ["O", "6i", 0.493, 0.507, 0.2409]], "relaxed_in": "r²SCAN+U (U = 1 eV on Cr)", "starting_structure": "a calculated one from the Materials Project"}, "ground_state": {"method": "r²SCAN+U", "program": "our DFT code", "energy_above_hull_meV_per_atom": 0, "magnetic_order": "ferrimagnetic", "kind_of_order_is_decided_in_this_method": false}, "notes_on_the_results": {"notes": ["Energies are from the Fermi level, and states are counted down to −12 eV, or −17 for Ba 5p, Zn 3d, Ga 4s and Sn 5s. A shell may have gaps between its marks, so its centre is a mean and needn't be a level. Weight in a distant band can pull a mark far out, and the centre too.", "Within 1.5 eV of the Fermi level the density of states, per eV and atom and averaged over about 0.1 eV, is highest (0.74) at −0.65 eV. It stays above half of that from −1.23 to −0.48 eV. Within 1.5 eV of the Fermi level it is lowest (0.000) at +1.20 eV.", "The remaining notes are on the crystal's structure and ground state.", "The magnetic order is undecided, since the lowest states are too close to rank with confidence.", "The electrons with a U may settle in several states, and this is the lowest that a search found in this cell.", "The ground state's Fermi level lies less than 0.1 eV below a gap of about 2.3 eV, with 1 hole between them for every 37 atoms. A functional without exact exchange, or a high symmetry, can spread out a carrier that the real crystal traps.", "The crystal comes out as a metal with its U, which suits insulators: a U favours moments, and an order of charges or orbitals that would open a gap can be missed."]}, "run_times": {"this_property": ["Our DFT code, r²SCAN+U single point with density of states, 2 runs (37 atoms, 147 k-points, 845-point k-mesh for the density of states, spin-polarised): 2.2 to 2.3 min each on 16 vCPUs (AMD EPYC).", "Of these, the runs added for the analysis of the shells (methods run: r²SCAN+U) used 37 vCPU-minutes.", "Of these, the runs added for the analysis of the Fermi level (methods run: r²SCAN+U) used 36 vCPU-minutes.", "A calculation may also rest on runs that weren't added for it."]}}